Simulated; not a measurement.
{"formula": "Cr3NiPt12", "space_group": "P4/mmm", "property": "altermagnetism and spin splitting", "method": {"name": "r²SCAN", "program": "dft", "known_error": "Its classing of a given order agreed with a second analysis for all 137 antiferromagnets in our tests, so it is as sure as the calculated order and structure."}, "notes": ["The values leave out spin–orbit coupling.", "The remaining notes are on the crystal's structure and ground state.", "r²SCAN puts the magnetic metals Cr, Fe and Co too low in energy beside many of their compounds, so one that has been made can seem unstable, most of all where that element is among its competing phases.", "A non-collinear magnetic order, of which none was calculated, may be lower.", "r²SCAN can give a metal moments that are too large, or that the real one lacks, and can choose the wrong order."], "values": {"is_altermagnet": false, "largest_spin_moment_within_a_sphere_μB": 3.25}, "structure": {"cell": {"a": 3.892, "c": 15.544}, "sites": [["Cr", "1a", 0, 0, 0], ["Cr", "2g", 0, 0, 0.2528], ["Ni", "1b", 0, 0, 0.5], ["Pt", "1c", 0.5, 0.5, 0], ["Pt", "1d", 0.5, 0.5, 0.5], ["Pt", "2h", 0.5, 0.5, 0.2518], ["Pt", "4i", 0, 0.5, 0.1262], ["Pt", "4i", 0, 0.5, 0.3771]], "relaxed_in": "r²SCAN", "starting_structure": "a guess, made by putting other elements into another crystal's structure, and relaxing or resizing it with learned potentials"}, "ground_state": {"method": "r²SCAN", "program": "dft", "energy_above_hull_meV_per_atom": 2, "magnetic_order": "antiferromagnetic"}, "notes_on_the_results": {"notes": ["In the calculated order, spins are parallel out to 3.84 Å, and opposed in all of the Cr1–Cr1 pairs at 3.89 Å and in all of the Cr2–Cr2 pairs at 3.89 Å. An element's sites are numbered as they come in the structure. The real crystal's pattern can be another.", "It isn't an altermagnet, since a translation takes one spin's atoms to the other's, which makes the two spins' bands the same at every k-point. None of the orders that were searched is one."]}}